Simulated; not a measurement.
{"formula": "NiVSe4", "space_group": "P2/m", "property": "plasma frequency and Fermi velocity", "method": {"name": "r²SCAN+rVV10", "program": "The DFT code and BoltzTraP2 26.3.1", "known_error": "In our tests on 28 metals, its plasma frequencies missed the measured ones by 13% in the median and were mostly too high, most of all in the magnets Fe and FeSn, at 1.7 and 2.6 times the measured."}, "notes": ["BoltzTraP2 interpolated the bands from 451 irreducible k-points. The sums over the Fermi surface are at 300 K, without spin–orbit coupling. The plasma frequency is Drude's, unscreened. All electrons are taken to have one mean free path λ, which isn't calculated. Correlations that make electrons heavier are left out.", "These are the figures of the magnetic order that is given, and can change much with that order.", "The remaining notes are on the crystal's structure and ground state.", "Without a U, r²SCAN+rVV10 can turn an insulating sulfide or selenide with moments into a metal, as r²SCAN did GaV₄S₈ in our tests, though most such metals had no gap in HSE06 either.", "r²SCAN+rVV10 can give a metal moments that are too large, or that the real one lacks, and can choose the wrong order."], "caution": "The crystal's structure or ground state is in some doubt; see the notes after the results.", "structure": {"cell": {"a": 6.02, "b": 3.413, "c": 6.209, "beta": 107.27}, "sites": [["Ni", "1a", 0, 0, 0], ["V", "1e", 0.5, 0.5, 0], ["Se", "2m", 0.2496, 0, 0.7547], ["Se", "2n", 0.2261, 0.5, 0.2333]], "relaxed_in": "r²SCAN+rVV10", "starting_structure": "a calculated one from the Alexandria database"}, "values": {"plasma_frequency_eV": 2.48, "rms_fermi_velocity_1e5_m_per_s": 3.59, "resistivity_times_mean_free_path_1e-16_ohm_m2": 30.7, "lowest_plasma_frequency_eV": 1.77, "highest_plasma_frequency_eV": 2.94, "resistivity_times_mean_free_path_along_best_axis_1e-16_ohm_m2": 22.6, "resistivity_times_mean_free_path_along_worst_axis_1e-16_ohm_m2": 58.6, "spin_polarisation_of_current_percent": 10}, "ground_state": {"method": "r²SCAN+rVV10", "program": "dft", "energy_above_hull_meV_per_atom": 70, "magnetic_order": "ferromagnetic", "kind_of_order_is_decided_in_this_method": false}, "notes_on_the_results": {"notes": ["The plasma frequency is 2.94 eV along b, 2.57 at 8° from the normal to the bc plane and 1.77 at 8° from c, with a root mean square of 2.48.", "The resistivity times λ is 22.6 × 10⁻¹⁶ Ω m² along b, 27.5 at 4° from the normal to the bc plane and 58.6 at 4° from c, with a harmonic mean of 30.7.", "The mean plasma frequency is 1.84 eV for the majority spin and 1.66 eV for the minority spin, which add in squares. In these sums the two spins have 0.26 and 0.11 states per eV and atom, with root-mean-square velocities of 3.18 and 4.41 × 10⁵ m/s. With one relaxation time, the current's spin polarisation is 10%, in favour of the majority spin.", "The remaining notes are on the crystal's structure and ground state.", "The magnetic order is undecided, since the lowest states are too close to rank with confidence."]}, "run_times": {"this_property": ["r²SCAN+rVV10 single point with band energies, 3 runs (6 atoms, 768 k-points, spin-polarised): from 28 s (bands at 320 k-points) to 38 s (bands at 180 k-points) on 16 vCPUs (Intel Xeon), summing to 95 s.", "BoltzTraP2, band interpolation and Boltzmann transport, 2 runs (6 atoms, 9 bands): 4 s (180 irreducible k-points) and 5 s (451 irreducible k-points) on 4 vCPUs (AMD EPYC).", "Together these used 26 vCPU-minutes."]}}